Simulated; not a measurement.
{"formula": "Bi3Se2S2", "space_group": "C2/m", "property": "surface energy and work function", "of": {"face": "(2 0 -1)", "termination": "BiSe, with S at 0.44 Å beneath it as cut"}, "method": {"name": "r²SCAN+rVV10 on a slab", "program": "dft", "known_error": "In our r²SCAN tests, work functions were 0.2 eV too low on average and up to 0.7 (37 faces of 16 crystals), and five elements' mean surface energies within 21% of measurement; compounds' are untested."}, "notes": ["The surface stress is rough: in our test on one face of a metal, it went from 0.8 to 1.9 N/m with the mesh and the thickness.", "The cut breaks 6.0 Bi–Se (2.94 Å) bonds per nm², for the two new faces together.", "The slab is bare and stoichiometric. A learned potential (PET-OMat) chose its cut and starting positions, from which r²SCAN+rVV10 relaxed it. A reconstruction may have been missed, and no other thickness was tried.", "The values leave out spin–orbit coupling."], "caution": "Some of these results are doubtful; see the notes after them.", "structure": {"cell": {"a": 15.327, "b": 4.404, "c": 6.86, "beta": 117.63}, "sites": [["Bi", "2a", 0, 0, 0], ["Bi", "4i", 0.2707, 0, 0.2858], ["Se", "4i", 0.3721, 0, 0.0118], ["S", "4i", 0.1331, 0, 0.4567]], "relaxed_in": "r²SCAN+rVV10", "starting_structure": "a calculated one from the Alexandria database", "slab": {"atoms": 21, "thickness_A": 18.5, "surface_cell": {"a": 4.4, "b": 7.87, "gamma": 73.7}}}, "values": {"surface_energy_J_per_m2": 0.29, "work_function_eV": 3.89, "tensile_surface_stress_averaged_over_directions_N_per_m": 0.0, "outer_atoms_move_out_from_slab_middle_A": {"Bi": -0.02, "Se": 0.17}}, "ground_state": {"method": "r²SCAN+rVV10", "program": "dft", "energy_above_hull_meV_per_atom": 134, "magnetic_order": "none"}, "notes_on_the_results": {"notes": ["The atoms of so soft a crystal can stay where the learned potential left them, with forces under the limit, so the outer atoms' moves are unsure."]}, "run_times": {"this_property": ["The learned potential PET-OMat, first guess at the structure, which DFT may not use (7 atoms): 14 s on 4 vCPUs (AMD EPYC).", "The learned potential PET-OMat, screening and relaxations of candidate slabs, 3 runs (at most 112 atoms): from 37 s (1 face) to 3.4 min (15 faces) on 16 vCPUs, summing to 5.7 min.", "r²SCAN+rVV10 relaxation in a fixed cell, 3 runs (cell with vacuum): from 81 s (28 atoms, 30 k-points, 9 steps) to 2.2 min (28 atoms, 27 k-points, 8 steps) on 16 vCPUs, summing to 5.1 min.", "r²SCAN+rVV10 single point, 5 runs: from 21 s (7 atoms, 1,001 k-points) to 81 s (28 atoms, 65 k-points, cell with vacuum) on 16 vCPUs (AMD EPYC), summing to 3.2 min.", "r²SCAN+rVV10 single point (7 atoms, 896 k-points): 70 s on 4 vCPUs (Intel Xeon Platinum 8488C).", "r²SCAN+rVV10 single point with band energies (28 atoms, 56 k-points, bands at 20 k-points, cell with vacuum): 62 s on 16 vCPUs (AMD EPYC).", "Together these used 4.1 vCPU-hours.", "These runs were for 3 cuts of its faces together."]}}